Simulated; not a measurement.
{"formula": "BaMg5Bi4", "space_group": "P-3m1", "property": "point defect", "of": {"defect": "Mg on Ba's site"}, "method": {"name": "DD-RSH-CAM supercell at one k-point, with the atoms held where r²SCAN+rVV10 left them after a search in PBEsol, and corrected for its size", "program": "VASP 6.6.1, with our DFT code for the band gap and the permittivities, and pydefect 0.10.1 for the correction"}, "notes": ["Charges from +2 to −2 were calculated, in a supercell of 60 atoms whose images lie 9.5 Å apart. There, at one mean-value k-point, away from Γ, VASP relaxed 15 defect structures with PBEsol, and then, with r²SCAN+rVV10, the best at each charge that the defect held. A relaxation stops, often at its first step in the second functional, once it is predicted to gain under 4 meV more in the first or 8 meV in the second, and that gain is counted. One that runs out of steps may have up to 50 meV left. The size correction (after Kumagai and Oba) uses a static permittivity of 23 to 24 by axis.", "An electron that might trap itself beside it wasn't sought. Only the nearest neighbours are listed, so longer bonds may be left out.", "The remaining notes are on the crystal's structure and ground state.", "Without spin–orbit coupling, the gap in r²SCAN+rVV10 of a compound of Pb, Bi or Po can be far wider than the real one, as it is in PbTe and Bi₂Te₃.", "With spin–orbit coupling a gap in r²SCAN+rVV10 is usually too narrow, so it needn't be nearer the real one than the gap without."], "structure": {"cell": {"a": 4.756, "c": 15.643}, "sites": [["Ba", "1a", 0, 0, 0], ["Mg", "1b", 0, 0, 0.5], ["Mg", "2d", "1/3", "2/3", 0.2048], ["Mg", "2d", "1/3", "2/3", 0.67], ["Bi", "2d", "1/3", "2/3", 0.3962], ["Bi", "2d", "1/3", "2/3", 0.8581]], "relaxed_in": "r²SCAN+rVV10", "starting_structure": "a calculated one, made by putting other elements into a structure from the Materials Project or the Crystallography Open Database and relaxing it with the learned potential PET-OMat"}, "values": {"host_band_gap_eV": 0.56, "stable_charges": [0], "transition_levels": []}, "ground_state": {"method": "r²SCAN+rVV10", "program": "our DFT code", "energy_above_hull_meV_per_atom": 7, "magnetic_order": "none"}, "notes_on_the_results": {"notes": ["VASP then ran DD-RSH-CAM on one of the defect's structures and on the perfect cell, with the atoms held. Those are the states that were stable in r²SCAN or might become so, and the hybrid hasn't tested any other charge. The valence-band top is the perfect cell's highest level, moved by r²SCAN's step from its k-point to the true top, and the gap of 0.6 eV is DD-RSH-CAM's by our DFT code. Spin–orbit coupling is left out, and may narrow that gap by up to about 1 eV. DD-RSH-CAM's share of exact exchange falls from 100% at short range to 8% at long range, which is the inverse of the crystal's electronic permittivity, and is half way between at 0.4 Å.", "The defect is neutral at every Fermi level, with no level found in the gap. No positive state was found to be stable in the gap. No negative state was found to be stable in the gap.", "Counting from the valence-band top, the study from r²SCAN+rVV10's energies, in HSE06's gap of 0.6 eV, has no level in the gap.", "At a charge of 0, it has 6 Bi at 3.32 to 3.40 Å and 6 Mg at 4.21 to 4.27 Å, where Ba had 6 Bi at 3.53 Å and 6 Mg at 4.22 Å."], "on_the_method": {"known_error": "This sort of defect wasn't checked systematically, but donors' levels deeper than 0.1 eV were 0.4 eV from measured ones on average, and anion vacancies' 0.2 eV."}}, "run_times": {"this_property": ["Our DFT code, r²SCAN DFPT permittivity and Born charges with their ground state (10 atoms, 144 k-points, 1,125-point k-mesh for the density and further k-points of its own for the field's response): 2.3 min on 16 vCPUs (AMD EPYC).", "Our DFT code, RPA@r²SCAN dielectric matrix at one q-point with its ground state (10 atoms, 4 k-points, 1,278 empty bands, 150 eV screening cutoff): 35 s on 16 vCPUs (Intel Xeon).", "Our DFT code, DD-RSH-CAM single point (10 atoms, 72 k-points): 86 s on 16 vCPUs (Intel Xeon).", "Our DFT code, DD-RSH-CAM's screened stand-in single point with band energies (10 atoms, 72 k-points, bands at 1 k-point): 81 s on 16 vCPUs (AMD EPYC).", "Our DFT code, r²SCAN single point, 2 runs (10 atoms): 6 s (36 k-points) and 8 s (144 k-points) on 4 vCPUs (AMD EPYC).", "Our DFT code, r²SCAN single point with band energies (10 atoms, 98 k-points, bands at 76 k-points): 11 s on 16 vCPUs (AMD EPYC).", "Our DFT code, r²SCAN single point with band energies, 3 runs (10 atoms, 98 k-points): from 8 s (bands at 5 k-points) to 12 s (bands at 26 k-points) on 4 vCPUs (AMD EPYC), summing to 31 s.", "Our DFT code, HSE06 single point with band energies (10 atoms, 72 k-points, bands at 1 k-point): 69 s on 16 vCPUs (AMD EPYC).", "Our DFT code, r²SCAN single point with band energies (10 atoms, 72 k-points, bands at 4 k-points): 5 s on 4 vCPUs (AMD EPYC).", "Our DFT code, r²SCAN DFPT Γ-point phonons, permittivity and Born charges with their ground state (10 atoms, 144 k-points, 1,125-point k-mesh for the density and further k-points of its own for the field's response): 2.6 min on 16 vCPUs (AMD EPYC).", "pydefect, finite-size charge corrections, 12 runs: 2 s each on 4 vCPUs (Intel Xeon), summing to 24 s.", "Its runs, timed or not, include those on the perfect crystal, and the semilocal search for the defect's structures."]}}